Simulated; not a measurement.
{"formula": "Fr4HfSe4", "space_group": "I-42m", "property": "electric field gradients and quadrupole couplings", "method": {"name": "r²SCAN+rVV10", "program": "dft", "known_error": "In our tests on 74 crystals, 83 quadrupole couplings of various elements lay typically 10% from the measured ones, and within 25% four times in five, though small ones can be far off."}, "notes": ["The gradients are for atoms at rest. Vzz is the tensor's principal value of largest size. A coupling is the size of eQVzz/h, for the isotope's tabulated quadrupole moment Q (Stone, IAEA, INDC(NDS)-0833, 2021).", "Spin–orbit coupling is left out, which can move the gradients at and beside Hf. In our tests it moved some heavy elements' by next to nothing, and Bi's in Bi₂Se₃ by over half.", "We haven't compared a gradient at Fr with measurement, so the known error doesn't cover it.", "The remaining notes are on the crystal's structure and ground state.", "Nearly all the compounds of Fr from which the hull is built are copies of like elements' compounds, so a missing competing phase is likelier than usual.", "The gap in r²SCAN+rVV10 is typically 20 to 30% too narrow, by our tests.", "With spin–orbit coupling a gap in r²SCAN+rVV10 is usually too narrow, so it needn't be nearer the real one than the gap without."], "structure": {"cell": {"a": 7.346, "c": 14.573}, "sites": [["Fr", "8i", 0.1938, 0.1938, 0.3547], ["Hf", "2a", 0, 0, 0], ["Se", "8i", 0.1961, 0.1961, 0.101]], "relaxed_in": "r²SCAN+rVV10", "starting_structure": "a guess, made by putting other elements into another crystal's structure, with its cell estimated from like compounds, by learned potentials and a fit to DFT's volumes"}, "values": {"sites": {"Fr": {"Vzz_1e21_V_per_m2": 12.2, "asymmetry": 0.18}, "Hf": {"Vzz_1e21_V_per_m2": -1.18, "asymmetry": 0.0, "Vzz_axis": "along c", "isotope": "177Hf", "quadrupole_coupling_size_MHz": 96.4, "highest_NQR_line_MHz": 20.6}, "Se": {"Vzz_1e21_V_per_m2": 0.38, "asymmetry": 0.59}}}, "ground_state": {"method": "r²SCAN+rVV10", "program": "dft", "energy_above_hull_meV_per_atom": 0, "magnetic_order": "none"}, "run_times": {"this_property": ["r²SCAN+rVV10 single point with electric field gradients (9 atoms, 5×5×5 k-mesh): 95 s on 4 vCPUs (Intel Xeon)."]}}